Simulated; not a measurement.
{"formula": "MoNi9Sn2", "space_group": "P4/mmm", "property": "Mössbauer parameters", "of": {"nucleus": "119Sn"}, "method": {"name": "r²SCAN", "program": "dft", "known_error": "In our tests its isomer shifts missed 27 measured ones by 0.12 mm/s on average, and its splittings were typically a quarter off, and too large for tin(II)."}, "notes": ["The parameters are for atoms at rest. Velocities are for the γ ray of 23.87 keV. The splitting has the sign of eQVzz, for the excited level's tabulated quadrupole moment Q of −132 mb (Stone, IAEA, INDC(NDS)-0833, 2021).", "The hyperfine field rests on the calculated magnetic order, leaves out its orbital and dipolar parts, and isn't given as a value. At Sb in Pd₂MnSb it was 15% too large (Phys. Rev. C 13, OSTI 7362589).", "The isomer shift is against CaSnO₃ or SnO₂, from the density at the nucleus by a straight line that is fitted to the measured shifts of 27 sites. How well it ranks similar crystals hasn't been tested.", "Spin–orbit coupling is left out, which can move the gradients at and beside Sn. In our tests it moved some heavy elements' by next to nothing, and Bi's in Bi₂Se₃ by over half.", "The gradients are those of the magnetic state, whose order, uneven filling of the orbitals or slight distortion can give a site a gradient or an asymmetry that the structure's symmetry forbids."], "caution": "The crystal's structure or ground state is in some doubt; see the notes after the results.", "structure": {"cell": {"a": 3.66, "c": 10.964}, "sites": [["Mo", "1a", 0, 0, 0], ["Ni", "1c", 0.5, 0.5, 0], ["Ni", "2e", 0, 0.5, 0.5], ["Ni", "2h", 0.5, 0.5, 0.328], ["Ni", "4i", 0, 0.5, 0.1564], ["Sn", "2g", 0, 0, 0.3321]], "relaxed_in": "r²SCAN", "starting_structure": "a calculated one from the Alexandria database"}, "values": {"sites": {"Sn": {"isomer_shift_mm_per_s": 1.35, "quadrupole_splitting_mm_per_s": -0.11, "Vzz_1e21_V_per_m2": 1.29, "asymmetry": 0, "Vzz_axis": "along c", "contact_hyperfine_field_T": null}}}, "ground_state": {"method": "r²SCAN", "program": "dft", "energy_above_hull_meV_per_atom": 34, "magnetic_order": "ferromagnetic", "kind_of_order_is_decided_in_this_method": false}, "notes_on_the_results": {"notes": ["At Sn the calculation gives a contact hyperfine field of +0.5 T, counted as positive along the crystal's net spin moment.", "By Löwdin's projections, Sn's valence shell holds 1.45 s and 3.12 p electrons, of which the p orbital along the axis of Vzz holds 1.05 electrons, and the two across it 1.03 each on average. These counts move charge from anions to cations, so they compare only between sites with like neighbours, and to about 0.03 electron. In our tests an imbalance of under 0.2 electron followed the gradient poorly. In a few test crystals an s electron was worth about +3.6 mm/s of shift, and a p electron −0.4.", "The remaining notes are on the crystal's structure and ground state.", "The magnetic order is undecided, since the lowest states are too close to rank with confidence. DFT often gives a metal weak moments that the real one lacks, so this one's may not be real."]}, "run_times": {"this_property": ["r²SCAN single point with electric field gradients, 2 runs (12 atoms, spin-polarised): 48 s (588 k-points) and 87 s (1,152 k-points) on 16 vCPUs (AMD EPYC).", "r²SCAN single point (12 atoms, 784 k-points, spin-polarised): 1.7 min on 16 vCPUs (Intel Xeon).", "Together these used 63 vCPU-minutes."]}}